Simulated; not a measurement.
{"series": "Splitting the dimer of MEt2, in the gas", "what_changes": "the central atom, M", "about": "These values are gathered from the members' own records, and the series may have further members that aren't given here. A pair of members is compared in the methods that have both. The methods disagree on it if two put it in opposite orders, each by more than any stated margin, and it's otherwise too close to tell if one is within that margin. Signs are counted likewise. A percentage is null where the mean size is within the margin. Agreement between methods doesn't show that they're right.", "quantities": [{"quantity": "the reaction's enthalpy at 298 K, in kJ/mol", "methods_and_checks": ["Single points, in Gaussian bases, on PBE0-D3(BJ) structures, with shared vibrational and spin–orbit terms. CCSD(T) is in a triple-zeta basis, with MP2's correction to quadruple zeta. A member may never have been made. The check that follows covers only the members that are marked as within it. On 20 measured enthalpies of splitting dimers (halides of Li, Na, K, Al, Ga, In, Sn and Fe, and Al2Me6), ωB97M-V is off by a mean of 5 kJ/mol (3.1%), and passes the marks that were set beforehand."], "members": [{"member": "BeEt2", "note": "The dimer is bridged by 2 Et.", "ωB97M-V": 95.1, "PBE0-D3(BJ)": 113.1, "r²SCAN-D4": 110.0, "ωB97M(2)": 93.4, "CCSD(T)": 100.7}, {"member": "MgEt2", "note": "The dimer is bridged by 2 Et.", "ωB97M-V": 108.9, "PBE0-D3(BJ)": 118.5, "r²SCAN-D4": 124.4, "ωB97M(2)": 106.2, "CCSD(T)": 117.1}, {"member": "CaEt2", "note": "The dimer is bridged by 3 Et.", "ωB97M-V": 242.4, "PBE0-D3(BJ)": 245.2, "r²SCAN-D4": 246.4, "ωB97M(2)": 250.4, "CCSD(T)": 260.0}, {"member": "SrEt2", "note": "The dimer is bridged by 3 Et.", "ωB97M-V": 238.6, "PBE0-D3(BJ)": 231.1, "r²SCAN-D4": 229.3, "ωB97M(2)": 243.7, "CCSD(T)": 254.7}, {"member": "BaEt2", "note": "The dimer is bridged by 4 Et.", "ωB97M-V": 216.0, "PBE0-D3(BJ)": 196.6, "r²SCAN-D4": 196.9, "ωB97M(2)": 218.4, "CCSD(T)": 214.6}, {"member": "ZnEt2", "note": "The lowest dimer found is a loose pair, with no bonded bridge.", "ωB97M-V": 24.1, "PBE0-D3(BJ)": 23.9, "r²SCAN-D4": 29.1, "ωB97M(2)": 25.6, "CCSD(T)": 30.6}, {"member": "CdEt2", "note": "The lowest dimer found is a loose pair, with no bonded bridge.", "ωB97M-V": 30.9, "PBE0-D3(BJ)": 30.0, "r²SCAN-D4": 34.2, "ωB97M(2)": 29.7, "CCSD(T)": 33.3}, {"member": "GeEt2", "note": "The dimer is held by a bond between its centres, with no bridge. ωB97M-V's reaction energy is 34 kJ/mol below CCSD(T)'s 186 (both electronic), so the main value is unsure.", "ωB97M-V": 136.9, "PBE0-D3(BJ)": 174.7, "r²SCAN-D4": 183.9, "ωB97M(2)": 158.9, "CCSD(T)": 171.1}, {"member": "SnEt2", "note": "It's within the check. The dimer is held by a bond between its centres, with no bridge.", "ωB97M-V": 124.7, "PBE0-D3(BJ)": 135.5, "r²SCAN-D4": 130.4, "ωB97M(2)": 130.1, "CCSD(T)": 128.1}, {"member": "PbEt2", "note": "The dimer is bridged by 2 Et.", "ωB97M-V": 36.0, "PBE0-D3(BJ)": 41.4, "r²SCAN-D4": 50.4, "ωB97M(2)": 41.3, "CCSD(T)": 43.1}], "agreement": {"margin": 4.0, "all methods": {"on_each_member's_sign": {"agree": 10, "disagree": 0}, "on_each_pair's_order": {"agree": 43, "disagree": 0, "too_close_to_tell": 2}}, "PBE0-D3(BJ) against ωB97M-V": {"on_each_member's_sign": {"agree": 10, "disagree": 0}, "on_each_pair's_order": {"agree": 44, "disagree": 0, "too_close_to_tell": 1}, "mean_difference": 5.64, "mean_absolute_difference_as_percent_of_the_mean_size": 9.0, "mean_absolute_difference_in_changes_between_members_as_percent_of_their_mean_size": 17.6}, "r²SCAN-D4 against ωB97M-V": {"on_each_member's_sign": {"agree": 10, "disagree": 0}, "on_each_pair's_order": {"agree": 44, "disagree": 0, "too_close_to_tell": 1}, "mean_difference": 8.14, "mean_absolute_difference_as_percent_of_the_mean_size": 11.0, "mean_absolute_difference_in_changes_between_members_as_percent_of_their_mean_size": 19.2}, "ωB97M(2) against ωB97M-V": {"on_each_member's_sign": {"agree": 10, "disagree": 0}, "on_each_pair's_order": {"agree": 44, "disagree": 0, "too_close_to_tell": 1}, "mean_difference": 4.41, "mean_absolute_difference_as_percent_of_the_mean_size": 4.4, "mean_absolute_difference_in_changes_between_members_as_percent_of_their_mean_size": 7.6}, "CCSD(T) against ωB97M-V": {"on_each_member's_sign": {"agree": 10, "disagree": 0}, "on_each_pair's_order": {"agree": 43, "disagree": 0, "too_close_to_tell": 2}, "mean_difference": 9.97, "mean_absolute_difference_as_percent_of_the_mean_size": 8.2, "mean_absolute_difference_in_changes_between_members_as_percent_of_their_mean_size": 11.2}}}]}